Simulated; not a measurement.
{"formula": "LiClO4", "space_group": "Pnma", "property": "relaxed structure and ground state", "method": {"name": "BEEF-vdW", "program": "VASP 6.6.1", "in_general": "The crystal is relaxed with density functional theory in VASP, a plane-wave PAW code, using BEEF-vdW, a nonlocal van der Waals functional that was trained on molecules, solids and surfaces, with spin. DFT starts from a learned potential's guess (PET-MAD or PET-OMat) where that lies near the starting structure, and from the starting structure too where the guess goes far. A few collinear magnetic orders are tried wherever a moment survives, and the relaxation keeps the starting symmetry unless such an order lowers it. All this is at 0 K, for perfectly ordered crystals, without zero-point energy, spin–orbit coupling or a Hubbard U. VASP gives the energies, forces and stresses, and our own optimiser moves the atoms and the cell, with the stress corrected for the finite cutoff."}, "structure": {"cell": {"a": 8.811, "b": 7.037, "c": 4.954}, "sites": [["Li", "4a", 0, 0, 0], ["Cl", "4c", 0.181, 0.25, 0.4553], ["O", "4c", 0.1277, 0.25, 0.7336], ["O", "4c", 0.3481, 0.25, 0.4494], ["O", "8d", 0.128, 0.0794, 0.3194]], "relaxed_in": "BEEF-vdW", "starting_structure": "a measured one from the Crystallography Open Database", "before_relaxation": {"space_group": "Pnma", "cell": {"a": 8.657, "b": 6.913, "c": 4.832}, "sites": [["Li", "4a", 0, 0, 0], ["Cl", "4c", 0.1826, 0.25, 0.4581], ["O", "4c", 0.129, 0.25, 0.7395], ["O", "4c", 0.3499, 0.25, 0.4533], ["O", "8d", 0.1291, 0.0793, 0.3211]]}}, "values": {"volume_Å3_per_atom": 12.8, "density_g_per_cm3": 2.3, "formation_energy_eV_per_atom": -0.529, "band_gap_eV": 5.93, "least_direct_gap_eV": 5.94, "magnetic_order": "none"}, "measured": ["Measured at an unlisted temperature: a = 8.657 Å, b = 6.913 Å and c = 4.832 Å (Wickleder, Zeitschrift für anorganische und allgemeine Chemie 629, 1466, 2003; COD 1536552). The relaxed volume is 6.2% larger. In the measured cell, the relaxed fractional coordinates put every atom within 0.04 Å of its measured place."], "notes_on_the_results": {"notes": ["Relaxed LiClO₄: space group Pnma, 24 atoms in the primitive cell, 12.80 Å³ per atom, 2.30 g/cm³", "Neighbours: Li has 6 O (2 at 2.02, 2 at 2.22 and 2 at 2.47 Å) [LiO₆ octahedron, uneven bonds, angles 77 to 103°]. Cl has 4 O (2 at 1.45, 1 at 1.46 and 1 at 1.47 Å). O1 has 1 Cl at 1.46 Å and 2 Li at 2.47 Å. O2 has 1 Cl at 1.47 Å and 2 Li at 2.22 Å. O3 has 1 Cl at 1.45 Å and 1 Li at 2.02 Å. The shortest Li–Li distance is 3.52 Å.", "Formation energy: −0.529 eV per atom, from bcc Li (space group Im-3m), Cl₂ molecules and O₂ molecules.", "Magnetism: no moments survive from a start with parallel spins.", "Band gap (BEEF-vdW): 5.93 eV, indirect, from a point near k = (0, 0.41, 0) to Γ. The least direct gap is 5.94 eV, at Γ. Here k is in the reciprocal axes of the conventional cell."]}, "run_times": {"this_calculation": ["The learned potential PET-MAD, first guess at the structure, which DFT may not use (24 atoms): 15 s on 4 vCPUs (AMD EPYC).", "VASP, BEEF-vdW single point, 2 runs (24 atoms): 70 s (24 k-points, spin-polarised, light settings) and 84 s (72 k-points) on 32 vCPUs (AMD EPYC).", "The learned potential PET-OMat, finite-difference Hessian to precondition DFT's relaxation (24 atoms): 18 s on 4 vCPUs (AMD EPYC).", "VASP, BEEF-vdW relaxation (24 atoms, 24 k-points, 4 steps): 2.8 min on 32 vCPUs (Intel Xeon).", "VASP, BEEF-vdW single point with band energies (24 atoms, 36 k-points, bands at 87 k-points): 2.3 min on 32 vCPUs (Intel Xeon).", "Together these used 4.1 vCPU-hours."]}}